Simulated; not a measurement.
{"formula": "Tl2BiP2S7", "space_group": "C2/c", "property": "relaxed structure and ground state", "method": {"name": "SCAN", "program": "VASP 6.6.1", "in_general": "The crystal is relaxed with density functional theory in VASP, a plane-wave PAW code, using SCAN, a meta-GGA functional, with spin. DFT starts from a learned potential's guess (PET-MAD or PET-OMat) where that lies near the starting structure, and from the starting structure too where the guess goes far. A few collinear magnetic orders are tried wherever a moment survives, and the relaxation keeps the starting symmetry unless such an order lowers it. All this is at 0 K, for perfectly ordered crystals, without zero-point energy, spin–orbit coupling, a Hubbard U or long-range dispersion forces. VASP gives the energies, forces and stresses, and our own optimiser moves the atoms and the cell, with the stress corrected for the finite cutoff.", "caveats": ["Spin–orbit coupling, which is left out, may narrow this gap. In our tests on 266 insulators with bismuth, pooled over methods from PBE and r²SCAN to hybrids and G₀W₀, it took 0.45 eV off the gap in the median, and up to 1.7."]}, "structure": {"cell": {"a": 23.232, "b": 6.732, "c": 18.651, "beta": 120.27}, "sites": [["Tl", "8f", 0.0057, 0.044, 0.3798], ["Tl", "8f", 0.1767, 0.4959, 0.5254], ["Bi", "8f", 0.1628, 0.441, 0.7464], ["P", "8f", 0.0485, 0.4687, 0.809], ["P", "8f", 0.1641, 0.0132, 0.137], ["S", "8f", 0.0273, 0.4722, 0.8995], ["S", "8f", 0.0969, 0.2176, 0.8073], ["S", "8f", 0.1004, 0.22, 0.5864], ["S", "8f", 0.0998, 0.2922, 0.3043], ["S", "8f", 0.108, 0.2633, 0.1037], ["S", "8f", 0.2168, 0.0261, 0.7637], ["S", "8f", 0.2304, 0.02, 0.095]], "relaxed_in": "SCAN", "starting_structure": "a measured one from the Crystallography Open Database", "before_relaxation": {"space_group": "C2/c", "cell": {"a": 22.964, "b": 6.694, "c": 18.472, "beta": 121.2}, "sites": [["Tl", "8f", 0.011, 0.0234, 0.3864], ["Tl", "8f", 0.1819, 0.4988, 0.5269], ["Bi", "8f", 0.1605, 0.4558, 0.7454], ["P", "8f", 0.0488, 0.4824, 0.8112], ["P", "8f", 0.1624, 0.0021, 0.1348], ["S", "8f", 0.0242, 0.4837, 0.8996], ["S", "8f", 0.0985, 0.2295, 0.8104], ["S", "8f", 0.0986, 0.2356, 0.5827], ["S", "8f", 0.1015, 0.2754, 0.3088], ["S", "8f", 0.1048, 0.252, 0.0982], ["S", "8f", 0.2168, 0.0349, 0.7642], ["S", "8f", 0.2305, 0.0085, 0.0931]]}}, "values": {"volume_Å3_per_atom": 26.24, "density_g_per_cm3": 4.77, "formation_energy_eV_per_atom": -0.437, "band_gap_eV": 2.3, "least_direct_gap_eV": 2.38, "magnetic_order": "none"}, "measured": ["Measured at 175 K: a = 22.964 Å, b = 6.694 Å, c = 18.472 Å and β = 121.20° (McGuire et al., Chemistry of Materials, 2005; COD 4000519). The relaxed volume is 3.7% larger. In the measured cell, the relaxed fractional coordinates put every atom within 0.19 Å of its measured place."], "notes_on_the_results": {"notes": ["Relaxed Tl₂BiP₂S₇: space group C2/c, 48 atoms in the primitive cell, 26.24 Å³ per atom, 4.77 g/cm³", "Neighbours: Tl1 has 9 S at 3.18 to 3.56 Å [1 more S at 4.17 Å]. Tl2 has 5 S at 3.06 to 3.50 Å [1 more S at 3.70 Å]. Bi has 7 S at 2.75 to 3.04 Å. P1 has 3 S (1 at 1.98, 1 at 2.03 and 1 at 2.04 Å) and 1 P at 2.22 Å. P2 has 4 S (2 at 2.03, 1 at 2.05 and 1 at 2.06 Å). S1 has 1 P at 1.98 Å and 3 Tl (1 at 3.06, 1 at 3.29 and 1 at 3.50 Å). S2 and S4 have 1 P at 2.03 to 2.04 Å, 1 Bi at 2.77 to 2.85 Å (P–S–Bi 87 to 89°) and 2 Tl at 3.48 to 3.56 Å. S3 has 1 P at 2.03 Å, 1 Bi at 2.98 Å and 3 Tl (1 at 3.15, 1 at 3.35 and 1 at 3.54 Å). S5 has 1 P at 2.03 Å, 1 Bi at 3.04 Å and 2 Tl at 3.11 and 3.18 Å. S6 has 1 P at 2.06 Å, 2 Bi at 2.95 and 3.01 Å and 1 Tl at 3.44 Å. S7 has 1 P at 2.05 Å, 1 Bi at 2.75 Å (P–S–Bi 92°) and 1 Tl at 3.50 Å. The shortest Bi–P distance is 3.40 Å and Tl–P 3.62 Å.", "DFT ends in this structure both from the starting structure and from a learned potential's guess.", "Formation energy: −0.437 eV per atom, from hcp Tl (space group P6_3/mmc), rhombohedral Bi (space group R-3m), black P (space group Cmce; measured enthalpies usually start from red P or else from white P, which lies higher) and orthorhombic S₈ (space group Fddd).", "Magnetism: no moments survive from a start with parallel spins.", "Band gap (SCAN): 2.30 eV, indirect, from a point near k = (1, 0.4, 0) to a point near k = (0.27, 0, −0.55). The least direct gap is 2.38 eV, at a point near k = (0.33, 0, −0.61). Spin–orbit coupling, which is left out, may narrow this gap. In our tests on 266 insulators with bismuth, pooled over methods from PBE and r²SCAN to hybrids and G₀W₀, it took 0.45 eV off the gap in the median, and up to 1.7. Here k is in the reciprocal axes of the conventional cell."]}, "run_times": {"this_calculation": ["The learned potential PET-MAD, first guess at the structure, which DFT may not use (48 atoms): 35 s on 4 vCPUs (AMD EPYC).", "VASP, SCAN single point, 2 runs (48 atoms, 5 k-points, spin-polarised, light settings): 11 to 12 min each on 16 vCPUs (AMD EPYC).", "The learned potential PET-OMat, finite-difference Hessian to precondition DFT's relaxation, 3 runs (48 atoms): 17 to 20 s each on 4 vCPUs (Intel Xeon), summing to 54 s.", "VASP, SCAN relaxation, 2 runs (48 atoms): 51 min (3 k-points, 15 steps) and 61 min (5 k-points, 16 steps) on 16 vCPUs (AMD EPYC).", "VASP, SCAN relaxation (48 atoms, 24 k-points, 10 steps): 1.7 h on 32 vCPUs (AMD EPYC).", "VASP, SCAN single point with band energies (48 atoms, 10 k-points, bands at 80 k-points): 2.1 h on 16 vCPUs (Intel Xeon).", "Together these used 123 vCPU-hours."]}}